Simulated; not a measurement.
{"formula": "Na2CdUSe4", "space_group": "P2/m", "property": "orbital make-up of the electronic states", "method": {"name": "r²SCAN+rVV10, with Löwdin's projections of the states", "program": "our DFT code", "known_error": "In our tests on 61 crystals, our DFT code and VASP agreed within 0.05 eV on a centre and 1 point on a share nine times in ten, but another choice of orbitals often changes a share by 10 to 60% of itself, and typically moves a centre by 0.1 eV, or by 0.3 for an early metal's d and 0.7 for a metal's p."}, "notes": ["Our DFT code projects the states on free atoms' orbitals, made orthogonal by Löwdin's method, and our own script averages over energy, so counts and shares are approximate.", "A shell's centre is the mean energy of the middle 80% of its filled states, over all its element's atoms, and its marks are the means around their 10% and 90% points. Its count includes its share of the bonds, so a formally empty shell has one too.", "In our tests against measurement (in arXiv:1505.05245 and arXiv:2007.11150), r²SCAN put the d states of Zn and Cd 1.6 to 3.2 eV too high.", "In reality the 5f states of U are much changed by spin–orbit coupling and by correlation, which are left out, so their figures are only a rough guide.", "The shares of the highest filled and the lowest empty state are means over any states that are degenerate with them. Those within 0.3 eV can differ, since a flatter band nearby can outweigh that state.", "The rest of the states lies in shells that aren't named, such as most elements' outer s, or in no orbital, as between the atoms. Most metals' empty p shells aren't projected on, so their neighbours' counts and shares take in part of that weight.", "The d shell of U is wide enough to take in part of the neighbours' states, so its weight in the filled states can be too high.", "These states are calculated without spin–orbit coupling, which would split Se 4p.", "The remaining notes are on the crystal's structure and ground state.", "A partly filled 5f shell has several states in r²SCAN, and a calculation can end in one that is up to 0.1 eV per atom above the lowest, with another gap and another ranking of the magnetic orders.", "The ground state's moments on uranium are the spins alone, without the orbital moments that spin–orbit coupling brings. The real moments on uranium, and their order, may be quite different, or they may vanish.", "r²SCAN puts the filled 5f levels of uranium too high and the empty ones too low, so the real gap may be much wider than r²SCAN's.", "r²SCAN+rVV10 can choose the wrong magnetic order, or give one to a crystal that really has none."], "caution": "The crystal's structure or ground state is in some doubt; see the notes after the results.", "values": {"filled_shells": {"Cd 4d": {"electrons_per_atom": 10.0, "centre_eV": -8.73, "lower_mark_eV": -8.8, "upper_mark_eV": -8.6}, "U 6d": {"electrons_per_atom": 2.4, "centre_eV": null, "lower_mark_eV": null, "upper_mark_eV": -2.1}, "U 5f": {"electrons_per_atom": 2.9, "centre_eV": -0.97, "lower_mark_eV": -2.4, "upper_mark_eV": -0.3}, "Se 4p": {"electrons_per_atom": 4.8, "centre_eV": -2.64, "lower_mark_eV": -4.2, "upper_mark_eV": -1.4}}, "shares_within_0.3_eV_of_the_valence_band_top_percent": {"U 5f": 79, "Se 4p": 15, "U 6d": 4, "the rest": 2}, "shares_within_0.3_eV_of_the_conduction_band_bottom_percent": {"U 5f": 81, "Se 4p": 14, "U 6d": 1, "the rest": 4}, "shares_of_the_highest_filled_state_percent": {"U 5f": 79, "Se 4p": 20, "the rest": 1}, "shares_of_the_lowest_empty_state_percent": {"U 5f": 85, "Se 4p": 10, "the rest": 4}, "other_spins_edge_below_the_valence_band_top_eV": 1.03, "other_spins_edge_above_the_conduction_band_bottom_eV": 0.84, "top_and_bottom_have_opposite_spins": false}, "structure": {"cell": {"a": 6.972, "b": 4.145, "c": 7.307, "beta": 109.44}, "sites": [["Na", "1a", 0, 0, 0], ["Na", "1e", 0.5, 0.5, 0], ["Cd", "1f", 0, 0.5, 0.5], ["U", "1g", 0.5, 0, 0.5], ["Se", "2m", 0.2437, 0, 0.7266], ["Se", "2n", 0.2593, 0.5, 0.2611]], "relaxed_in": "r²SCAN+rVV10", "starting_structure": "a calculated one from the Alexandria database"}, "ground_state": {"method": "r²SCAN+rVV10", "program": "our DFT code", "energy_above_hull_meV_per_atom": 30, "magnetic_order": "ferromagnetic", "kind_of_order_is_decided_in_this_method": false}, "notes_on_the_results": {"notes": ["Part of U 6d lies far down, among the s bands, which pull its lower mark down to −12.9 eV, and can pull its centre too, which comes out at −4.62 eV, so neither is given as a value.", "Energies are from the valence-band top, and states are counted down to −12 eV, or −17 for Cd 4d, U 6d and Se 4p. A shell may have gaps between its marks, so its centre is a mean and needn't be a level. Weight in a distant band can pull a mark far out, and the centre too.", "The remaining notes are on the crystal's structure and ground state.", "The magnetic order is undecided, since the runs disagree on how the lowest states rank."]}, "run_times": {"this_property": ["Our DFT code, r²SCAN+rVV10 single point with density of states, 2 runs (8 atoms, 1,008-point k-mesh for the density of states, spin-polarised): 2.5 min (175 k-points) and 9.5 min (420 k-points) on 16 vCPUs (Intel Xeon)."]}}